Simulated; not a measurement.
{"formula": "RuAsP", "space_group": "Pmn2_1", "property": "electric field gradients and quadrupole couplings", "method": {"name": "r²SCAN", "program": "dft", "known_error": "In our tests on 74 crystals, 83 quadrupole couplings of various elements lay typically 10% from the measured ones, and within 25% four times in five, though small ones can be far off."}, "notes": ["The gradients are for atoms at rest. Vzz is the tensor's principal value of largest size. A coupling is the size of eQVzz/h, for the isotope's tabulated quadrupole moment Q (Stone, IAEA, INDC(NDS)-0833, 2021)."], "caution": "Some of these results are doubtful; see the notes after them.", "values": {"sites": {"Ru": {"Vzz_1e21_V_per_m2": 15.5, "asymmetry": 0.85, "isotope": "101Ru", "quadrupole_coupling_size_MHz": 173, "highest_NQR_line_MHz": 46.8}, "As": {"Vzz_1e21_V_per_m2": -18.6, "asymmetry": 0.84, "Vzz_axis": "at 80° to its shortest bond (to P)", "isotope": "75As", "quadrupole_coupling_size_MHz": 140, "highest_NQR_line_MHz": 77.6}, "P": {"Vzz_1e21_V_per_m2": -7.86, "asymmetry": 0.33}}}, "structure": {"cell": {"a": 2.946, "b": 6.063, "c": 5.273}, "sites": [["Ru", "2a", 0, 0.236, 0], ["As", "2a", 0, 0.6229, 0.1542], ["P", "2a", 0, 0.8838, 0.8204]], "relaxed_in": "r²SCAN", "starting_structure": "a calculated one from the Open Quantum Materials Database"}, "ground_state": {"method": "r²SCAN", "program": "dft", "energy_above_hull_meV_per_atom": 6, "magnetic_order": "none"}, "notes_on_the_results": {"notes": ["By Löwdin's projections, As's p orbital along the axis of Vzz holds 1.28 electrons, and the two across it 1.02 each on average. These counts move charge from anions to cations, so they compare only between sites with like neighbours, and to about 0.03 electron. In our tests such counts followed large changes of a gradient, but not always those of about 10%.", "Where the asymmetry is near 1, Vzz's sign and axis say little.", "The remaining notes are on the crystal's structure and ground state.", "In r²SCAN, a gap as narrow as this crystal's is often half the real one, or less."]}, "run_times": {"this_property": ["r²SCAN single point with electric field gradients (6 atoms, 396 k-points): 12 s on 4 vCPUs (AMD EPYC).", "r²SCAN single point (6 atoms, 396 k-points): 18 s on 4 vCPUs (AMD EPYC).", "Together these used 2.0 vCPU-minutes."]}}